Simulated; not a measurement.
{"series": "On β-ZrF₄(100), MCl₃ hands one Cl to one Zr atom, and leaves with one of the surface's halogen atoms", "what_changes": "the central atom M", "about": "These values are gathered from the members' own records, and the series may have further members that aren't given here. A pair of members is compared in the methods that have both. The methods disagree on it if two put it in opposite orders, each by more than any stated margin, and it's otherwise too close to tell if one is within that margin. Signs are counted likewise. A percentage is null where the mean size is within the margin. Agreement between methods doesn't show that they're right.", "quantities": [{"quantity": "the barrier from the lowest earlier minimum on the surface to the saddle, in eV", "methods_and_checks": ["A model of a step in thermal atomic layer etching. Materials and reagents are varied systematically, so this pair needn't be a known or workable etch. A star marks what is bound to the surface. Each gas is the one written molecule, though some would condense or form dimers, as those of Al and Ga do strongly. Plane-wave PAW DFT on slabs in the DFT code, with no zero-point terms. A learned potential proposed the structures, r²SCAN+rVV10 converged them, and any other method is a single point on those. This sort missed our check against the temperatures at which chlorosilanes begin to exchange Cl for F on fluoride powders, which tests only an order. Over 14 cases, the path's highest point over the free reagent in r²SCAN+rVV10 put 16 of 22 like pairs (73%) in the measured order, where the mark was 75% and chance gives 50%. No other reagent or sort of surface was tested. Si(CH₃)₄, which doesn't react, lay above SiCl₄ on 5 of the 5 fluorides that have both values, where the mark was 5 of 6. No single step's measured barrier was found. RPBE has no dispersion term, so can put a state that dispersion binds, as it does a large adsorbed molecule, far too high. The methods' agreement is therefore also counted without it. A search with twice the effort and another seed led DFT to a highest saddle or a product over 0.1 eV lower in 8 of 28 repeated cases (by up to 1.19 eV), and to another sort of outcome in 3. On bare oxides alone, it found a lower one in 4 of 7. "], "members": [{"member": "Al", "note": "No reliable value was found."}, {"member": "B", "note": "No reliable value was found."}, {"member": "Ga", "note": "F* + GaCl₃ → Cl* + GaFCl₂. Ga goes to a terminal F of the same Zr atom. The Ga–F bond is already made at the path's start, and its forming may have a barrier. In r²SCAN+rVV10 this path's own products lie 1.5 eV above the saddle.", "r²SCAN+rVV10": 0.45, "HSE06-D3(BJ)": 0.53, "rev-vdW-DF2": 0.48, "RPBE": 0.56, "ωB97M-V": 0.48}, {"member": "P", "note": "F* + PCl₃ → Cl* + PFCl₂. P goes to a terminal F of the same Zr atom. In r²SCAN+rVV10 another proposed path, which the kept run didn't follow, has a saddle 0.2 eV lower. Its own record lists a doubt. ", "r²SCAN+rVV10": 1.0, "HSE06-D3(BJ)": 1.16, "rev-vdW-DF2": 0.83, "RPBE": 0.85, "ωB97M-V": 1.02}], "agreement": {"margin": 0.03, "all methods but RPBE": {"on_each_member's_sign": {"agree": 2, "disagree": 0}, "on_each_pair's_order": {"agree": 1, "disagree": 0}}, "all methods": {"on_each_member's_sign": {"agree": 2, "disagree": 0}, "on_each_pair's_order": {"agree": 1, "disagree": 0}}, "HSE06-D3(BJ) against r²SCAN+rVV10": {"on_each_member's_sign": {"agree": 2, "disagree": 0}, "on_each_pair's_order": {"agree": 1, "disagree": 0}, "mean_difference": 0.12, "mean_absolute_difference_as_percent_of_the_mean_size": 16.6, "mean_absolute_difference_in_changes_between_members_as_percent_of_their_mean_size": 14.5}, "rev-vdW-DF2 against r²SCAN+rVV10": {"on_each_member's_sign": {"agree": 2, "disagree": 0}, "on_each_pair's_order": {"agree": 1, "disagree": 0}, "mean_difference": -0.07, "mean_absolute_difference_as_percent_of_the_mean_size": 13.8, "mean_absolute_difference_in_changes_between_members_as_percent_of_their_mean_size": 36.4}, "ωB97M-V against r²SCAN+rVV10": {"on_each_member's_sign": {"agree": 2, "disagree": 0}, "on_each_pair's_order": {"agree": 1, "disagree": 0}, "mean_difference": 0.025, "mean_absolute_difference_as_percent_of_the_mean_size": 3.4, "mean_absolute_difference_in_changes_between_members_as_percent_of_their_mean_size": 1.8}, "RPBE against r²SCAN+rVV10": {"on_each_member's_sign": {"agree": 2, "disagree": 0}, "on_each_pair's_order": {"agree": 1, "disagree": 0}, "mean_difference": -0.02, "mean_absolute_difference_as_percent_of_the_mean_size": 17.9, "mean_absolute_difference_in_changes_between_members_as_percent_of_their_mean_size": 47.3}}}, {"quantity": "the largest rise on the whole way from the reactants to the products, any desorption included, in eV", "methods_and_checks": ["A model of a step in thermal atomic layer etching. Materials and reagents are varied systematically, so this pair needn't be a known or workable etch. A star marks what is bound to the surface. Each gas is the one written molecule, though some would condense or form dimers, as those of Al and Ga do strongly. Plane-wave PAW DFT on slabs in the DFT code, with no zero-point terms. A learned potential proposed the structures, r²SCAN+rVV10 converged them, and any other method is a single point on those. This sort missed our check against the temperatures at which chlorosilanes begin to exchange Cl for F on fluoride powders, which tests only an order. Over 14 cases, the path's highest point over the free reagent in r²SCAN+rVV10 put 16 of 22 like pairs (73%) in the measured order, where the mark was 75% and chance gives 50%. No other reagent or sort of surface was tested. Si(CH₃)₄, which doesn't react, lay above SiCl₄ on 5 of the 5 fluorides that have both values, where the mark was 5 of 6. No single step's measured barrier was found. RPBE has no dispersion term, so can put a state that dispersion binds, as it does a large adsorbed molecule, far too high. The methods' agreement is therefore also counted without it. A search with twice the effort and another seed led DFT to a highest saddle or a product over 0.1 eV lower in 8 of 28 repeated cases (by up to 1.19 eV), and to another sort of outcome in 3. On bare oxides alone, it found a lower one in 4 of 7. "]}, {"quantity": "the saddle's energy from the gas, in eV", "methods_and_checks": ["A model of a step in thermal atomic layer etching. Materials and reagents are varied systematically, so this pair needn't be a known or workable etch. A star marks what is bound to the surface. Each gas is the one written molecule, though some would condense or form dimers, as those of Al and Ga do strongly. Plane-wave PAW DFT on slabs in the DFT code, with no zero-point terms. A learned potential proposed the structures, r²SCAN+rVV10 converged them, and any other method is a single point on those. This sort missed our check against the temperatures at which chlorosilanes begin to exchange Cl for F on fluoride powders, which tests only an order. Over 14 cases, the path's highest point over the free reagent in r²SCAN+rVV10 put 16 of 22 like pairs (73%) in the measured order, where the mark was 75% and chance gives 50%. No other reagent or sort of surface was tested. Si(CH₃)₄, which doesn't react, lay above SiCl₄ on 5 of the 5 fluorides that have both values, where the mark was 5 of 6. No single step's measured barrier was found. RPBE has no dispersion term, so can put a state that dispersion binds, as it does a large adsorbed molecule, far too high. The methods' agreement is therefore also counted without it. A search with twice the effort and another seed led DFT to a highest saddle or a product over 0.1 eV lower in 8 of 28 repeated cases (by up to 1.19 eV), and to another sort of outcome in 3. On bare oxides alone, it found a lower one in 4 of 7. "]}, {"quantity": "the adsorption energy, in eV", "methods_and_checks": ["A model of a step in thermal atomic layer etching. Materials and reagents are varied systematically, so this pair needn't be a known or workable etch. A star marks what is bound to the surface. Each gas is the one written molecule, though some would condense or form dimers, as those of Al and Ga do strongly. Plane-wave PAW DFT on slabs in the DFT code, with no zero-point terms. A learned potential proposed the structures, r²SCAN+rVV10 converged them, and any other method is a single point on those. This sort missed our check against the temperatures at which chlorosilanes begin to exchange Cl for F on fluoride powders, which tests only an order. Over 14 cases, the path's highest point over the free reagent in r²SCAN+rVV10 put 16 of 22 like pairs (73%) in the measured order, where the mark was 75% and chance gives 50%. No other reagent or sort of surface was tested. Si(CH₃)₄, which doesn't react, lay above SiCl₄ on 5 of the 5 fluorides that have both values, where the mark was 5 of 6. No single step's measured barrier was found. RPBE has no dispersion term, so can put a state that dispersion binds, as it does a large adsorbed molecule, far too high. The methods' agreement is therefore also counted without it. A search with twice the effort and another seed led DFT to a highest saddle or a product over 0.1 eV lower in 8 of 28 repeated cases (by up to 1.19 eV), and to another sort of outcome in 3. On bare oxides alone, it found a lower one in 4 of 7. "], "members": [{"member": "Al", "note": "F* + AlCl₃ → Cl* + AlFCl₂. The gas is bound as an adduct, by its Al to the surface's F.", "r²SCAN+rVV10": -1.83, "HSE06-D3(BJ)": -1.65, "rev-vdW-DF2": -1.32, "RPBE": 0.05, "ωB97M-V": -1.75}, {"member": "B", "note": "F* + BCl₃ → Cl* + BFCl₂. The gas is bound as an adduct, by its B to the surface's F. Its own record lists a doubt.", "r²SCAN+rVV10": -0.55, "HSE06-D3(BJ)": -0.36, "rev-vdW-DF2": -0.21, "RPBE": 0.93, "ωB97M-V": -0.49}, {"member": "Ga", "note": "F* + GaCl₃ → Cl* + GaFCl₂. The gas is bound as an adduct, by its Ga to the surface's F.", "r²SCAN+rVV10": -1.31, "HSE06-D3(BJ)": -1.22, "rev-vdW-DF2": -0.93, "RPBE": 0.12, "ωB97M-V": -1.29}, {"member": "P", "note": "F* + PCl₃ → Cl* + PFCl₂. Its own record lists a doubt.", "r²SCAN+rVV10": -0.69, "HSE06-D3(BJ)": -0.69, "rev-vdW-DF2": -0.42, "RPBE": 0.54, "ωB97M-V": -0.63}], "agreement": {"margin": 0.03, "all methods but RPBE": {"on_each_member's_sign": {"agree": 4, "disagree": 0}, "on_each_pair's_order": {"agree": 6, "disagree": 0}}, "all methods": {"on_each_member's_sign": {"agree": 0, "disagree": 4}, "on_each_pair's_order": {"agree": 6, "disagree": 0}}, "HSE06-D3(BJ) against r²SCAN+rVV10": {"on_each_member's_sign": {"agree": 4, "disagree": 0}, "on_each_pair's_order": {"agree": 6, "disagree": 0}, "mean_difference": 0.115, "mean_absolute_difference_as_percent_of_the_mean_size": 10.5, "mean_absolute_difference_in_changes_between_members_as_percent_of_their_mean_size": 14.8}, "rev-vdW-DF2 against r²SCAN+rVV10": {"on_each_member's_sign": {"agree": 4, "disagree": 0}, "on_each_pair's_order": {"agree": 6, "disagree": 0}, "mean_difference": 0.375, "mean_absolute_difference_as_percent_of_the_mean_size": 34.2, "mean_absolute_difference_in_changes_between_members_as_percent_of_their_mean_size": 17.0}, "ωB97M-V against r²SCAN+rVV10": {"on_each_member's_sign": {"agree": 4, "disagree": 0}, "on_each_pair's_order": {"agree": 6, "disagree": 0}, "mean_difference": 0.055, "mean_absolute_difference_as_percent_of_the_mean_size": 5.0, "mean_absolute_difference_in_changes_between_members_as_percent_of_their_mean_size": 4.0}, "RPBE against r²SCAN+rVV10": {"on_each_member's_sign": {"agree": 0, "disagree": 4}, "on_each_pair's_order": {"agree": 6, "disagree": 0}, "mean_difference": 1.51, "mean_absolute_difference_as_percent_of_the_mean_size": 137.4, "mean_absolute_difference_in_changes_between_members_as_percent_of_their_mean_size": 44.8}}}, {"quantity": "the reaction energy, in eV", "methods_and_checks": ["A model of a step in thermal atomic layer etching. Materials and reagents are varied systematically, so this pair needn't be a known or workable etch. A star marks what is bound to the surface. Each gas is the one written molecule, though some would condense or form dimers, as those of Al and Ga do strongly. Plane-wave PAW DFT on slabs in the DFT code, with no zero-point terms. A learned potential proposed the structures, r²SCAN+rVV10 converged them, and any other method is a single point on those. This sort missed our check against the temperatures at which chlorosilanes begin to exchange Cl for F on fluoride powders, which tests only an order. Over 14 cases, the path's highest point over the free reagent in r²SCAN+rVV10 put 16 of 22 like pairs (73%) in the measured order, where the mark was 75% and chance gives 50%. No other reagent or sort of surface was tested. Si(CH₃)₄, which doesn't react, lay above SiCl₄ on 5 of the 5 fluorides that have both values, where the mark was 5 of 6. No single step's measured barrier was found. RPBE has no dispersion term, so can put a state that dispersion binds, as it does a large adsorbed molecule, far too high. The methods' agreement is therefore also counted without it. A search with twice the effort and another seed led DFT to a highest saddle or a product over 0.1 eV lower in 8 of 28 repeated cases (by up to 1.19 eV), and to another sort of outcome in 3. On bare oxides alone, it found a lower one in 4 of 7. "], "members": [{"member": "Al", "note": "F* + AlCl₃ → Cl* + AlFCl₂.", "r²SCAN+rVV10": 0.02, "HSE06-D3(BJ)": 0.02, "rev-vdW-DF2": 0.03, "RPBE": 0.17, "ωB97M-V": 0.04}, {"member": "B", "note": "F* + BCl₃ → Cl* + BFCl₂. Its own record lists a doubt.", "r²SCAN+rVV10": -0.35, "HSE06-D3(BJ)": -0.36, "rev-vdW-DF2": -0.28, "RPBE": -0.15, "ωB97M-V": -0.34}, {"member": "Ga", "note": "F* + GaCl₃ → Cl* + GaFCl₂.", "r²SCAN+rVV10": 0.61, "HSE06-D3(BJ)": 0.6, "rev-vdW-DF2": 0.62, "RPBE": 0.72, "ωB97M-V": 0.64}, {"member": "P", "note": "F* + PCl₃ → Cl* + PFCl₂. Its own record lists a doubt.", "r²SCAN+rVV10": -0.05, "HSE06-D3(BJ)": -0.05, "rev-vdW-DF2": 0.03, "RPBE": 0.15, "ωB97M-V": -0.08}], "agreement": {"margin": 0.03, "all methods but RPBE": {"on_each_member's_sign": {"agree": 2, "disagree": 0, "too_close_to_tell": 2}, "on_each_pair's_order": {"agree": 5, "disagree": 0, "too_close_to_tell": 1}}, "all methods": {"on_each_member's_sign": {"agree": 2, "disagree": 1, "too_close_to_tell": 1}, "on_each_pair's_order": {"agree": 5, "disagree": 0, "too_close_to_tell": 1}}, "HSE06-D3(BJ) against r²SCAN+rVV10": {"on_each_member's_sign": {"agree": 3, "disagree": 0, "too_close_to_tell": 1}, "on_each_pair's_order": {"agree": 6, "disagree": 0}, "mean_difference": -0.005, "mean_absolute_difference_as_percent_of_the_mean_size": 1.9, "mean_absolute_difference_in_changes_between_members_as_percent_of_their_mean_size": 1.4}, "rev-vdW-DF2 against r²SCAN+rVV10": {"on_each_member's_sign": {"agree": 2, "disagree": 0, "too_close_to_tell": 2}, "on_each_pair's_order": {"agree": 5, "disagree": 0, "too_close_to_tell": 1}, "mean_difference": 0.0425, "mean_absolute_difference_as_percent_of_the_mean_size": 16.5, "mean_absolute_difference_in_changes_between_members_as_percent_of_their_mean_size": 9.2}, "ωB97M-V against r²SCAN+rVV10": {"on_each_member's_sign": {"agree": 3, "disagree": 0, "too_close_to_tell": 1}, "on_each_pair's_order": {"agree": 6, "disagree": 0}, "mean_difference": 0.0075, "mean_absolute_difference_as_percent_of_the_mean_size": 8.7, "mean_absolute_difference_in_changes_between_members_as_percent_of_their_mean_size": 6.4}, "RPBE against r²SCAN+rVV10": {"on_each_member's_sign": {"agree": 2, "disagree": 1, "too_close_to_tell": 1}, "on_each_pair's_order": {"agree": 5, "disagree": 0, "too_close_to_tell": 1}, "mean_difference": 0.165, "mean_absolute_difference_as_percent_of_the_mean_size": 64.1, "mean_absolute_difference_in_changes_between_members_as_percent_of_their_mean_size": 10.8}}}]}